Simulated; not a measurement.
{"formula": "SrIr3P2", "space_group": "C2/m", "property": "Mössbauer parameters", "of": {"nucleus": "193Ir"}, "method": {"name": "r²SCAN", "program": "dft", "known_error": "These runs use's own PAW data, which differ from the ground state's."}, "notes": ["Spin–orbit coupling is left out, which can move the gradients at and beside Ir. In our tests it moved some heavy elements' by next to nothing, and Bi's in Bi₂Se₃ by over half.", "Where the asymmetry is near 1, the signs and Vzz's axis say little."], "structure": {"cell": {"a": 15.961, "b": 3.925, "c": 9.831, "beta": 107.82}, "sites": [["Sr", "2a", 0, 0, 0], ["Sr", "4i", 0.1538, 0, 0.6922], ["Ir", "2d", 0, 0.5, 0.5], ["Ir", "4i", 0.0429, 0, 0.3231], ["Ir", "4i", 0.2245, 0, 0.3999], ["Ir", "4i", 0.3222, 0, 0.0453], ["Ir", "4i", 0.3643, 0, 0.7872], ["P", "4i", 0.2012, 0, 0.1365], ["P", "4i", 0.364, 0, 0.5521], ["P", "4i", 0.4615, 0, 0.2243]], "relaxed_in": "r²SCAN", "starting_structure": "a guess, made by putting other elements into a known structure and scaling its cell"}, "values": {"sites": {"Ir1": {"isomer_shift_mm_per_s": -0.76, "quadrupole_splitting_mm_per_s": 1.27, "Vzz_1e21_V_per_m2": 7.93, "asymmetry": 0.48, "Vzz_axis": "towards a neighbouring P"}, "Ir2": {"isomer_shift_mm_per_s": -0.56, "quadrupole_splitting_mm_per_s": 0.47, "Vzz_1e21_V_per_m2": 3.03, "asymmetry": 0.18, "Vzz_axis": "at 66° to its shortest bond (to P)"}, "Ir3": {"isomer_shift_mm_per_s": -0.71, "quadrupole_splitting_mm_per_s": -1.5, "Vzz_1e21_V_per_m2": -9.43, "asymmetry": 0.43, "Vzz_axis": "towards a neighbouring P"}, "Ir4": {"isomer_shift_mm_per_s": -0.94, "quadrupole_splitting_mm_per_s": -2.26, "Vzz_1e21_V_per_m2": -14.6, "asymmetry": 0.15, "Vzz_axis": "at 17° to its shortest bond (to P)"}, "Ir5": {"isomer_shift_mm_per_s": -0.63, "quadrupole_splitting_mm_per_s": -2.48, "Vzz_1e21_V_per_m2": -14.2, "asymmetry": 0.93, "Vzz_axis": "along c (towards a neighbouring P)"}}, "mean_isomer_shift_mm_per_s": -0.72}, "ground_state": {"method": "r²SCAN", "program": "dft", "energy_above_hull_meV_per_atom": 138, "magnetic_order": "none"}, "notes_on_the_results": {"notes": ["The parameters are for atoms at rest. Velocities are for the γ ray of 73 keV. The splitting has the sign of eQVzz, for the ground level's tabulated quadrupole moment Q of +751 mb (Stone, IAEA, INDC(NDS)-0833, 2021). A site's number counts its element's sites in the structure's order.", "By Löwdin's projections in the DFT code, Ir3's d orbitals hold 8.06 electrons, and dxy + dx²−y² − (dxz + dyz)/2 − dz² is +0.14, with z along the axis of Vzz; Ir4's d orbitals hold 8.11 electrons, and dxy + dx²−y² − (dxz + dyz)/2 − dz² is +0.15, with z along the axis of Vzz; Ir5's d orbitals hold 8.04 electrons, and dxy + dx²−y² − (dxz + dyz)/2 − dz² is +0.09, with z along the axis of Vzz. These counts move charge from anions to cations, so they compare only between sites with like neighbours, and to about 0.03 electron. A positive imbalance makes Vzz more positive, but uneven p orbitals, which aren't counted, often outweigh it.", "The isomer shift is against Ir metal, from the density at the nucleus by a straight line that is fitted to the measured shifts of 7 sites. So few sites make the known error itself unsure, and five of them are complex ions, which we calculated in salts of our own choice."]}, "run_times": {"this_property": ["r²SCAN single point with electric field gradients (18 atoms, 768 k-points): 2.2 min on 16 vCPUs (Intel Xeon).", "r²SCAN single point with electric field gradients on a coarser k-mesh as a check (18 atoms, 375 k-points): 58 s on 4 vCPUs (Intel Xeon).", "r²SCAN single point (18 atoms, 375 k-points): 47 s on 16 vCPUs (Intel Xeon).", "Together these used 52 vCPU-minutes."]}}